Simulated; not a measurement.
{"formula": "K3SnF7", "space_group": "Cm", "property": "spin–orbit splittings at the band edges", "method": {"name": "r²SCAN with spin–orbit coupling", "program": "dft", "known_error": "In our tests on 11 semiconductors with no atom heavier than tellurium, r²SCAN's split-off energies were typically 5% under the measured ones (in Carrier and Wei, arXiv:cond-mat/0403409), while its gaps are usually too narrow, and its spin splittings have had only one test against measurement (Sakano et al., arXiv:1205.3005)."}, "notes": ["The bands, and so the gap, were made self-consistent with spin–orbit coupling, with no atom moved.", "Coordinates of k are in the reciprocal axes of the conventional cell.", "The remaining notes are on the crystal's structure and ground state.", "The gap of a halide in r²SCAN is typically 25 to 35% too narrow, by our tests."], "values": {"r²SCAN_gap_without_the_coupling_eV": 5.18, "r²SCAN_gap_with_the_coupling_eV": 5.19, "valence_top_at": "near k = (0.11, 1, −0.08)", "conduction_bottom_at": "Γ", "valence_spin_splitting_meV": 0, "valence_spin_splitting_coefficient_α_eV_Å": "under 0.05", "conduction_spin_splitting_meV": 0, "conduction_spin_splitting_coefficient_α_eV_Å": "under 0.05"}, "structure": {"cell": {"a": 8.613, "b": 8.335, "c": 6.543, "beta": 127.16}, "sites": [["K", "2a", 0, 0, 0], ["K", "4b", -0.0008, 0.2644, 0.4373], ["Sn", "2a", 0.4576, 0, 0.8881], ["F", "2a", 0.1892, 0, 0.5147], ["F", "2a", 0.3042, 0, 0.0237], ["F", "2a", 0.623, 0, 0.7691], ["F", "4b", 0.147, 0.3503, 0.1877], ["F", "4b", 0.3884, 0.2312, 0.7496]], "relaxed_in": "r²SCAN", "starting_structure": "a calculated one from the Alexandria database"}, "ground_state": {"method": "r²SCAN", "program": "dft", "energy_above_hull_meV_per_atom": 33, "magnetic_order": "none"}, "notes_on_the_results": {"notes": ["Without the coupling, neither edge is a threefold level that lies clear of the other bands, so no split-off energy is given.", "Spins at the valence edge: the band's two branches lie within 1 meV of each other. Near the zone-boundary point k = (0, 1, 0) they have no splitting that is linear in k, or one with a coefficient under 0.05 eV Å.", "Spins at the conduction edge: the band's two branches lie within 1 meV of each other. Near Γ they have no splitting that is linear in k, or one with a coefficient under 0.05 eV Å. The fit gives about 0.005, which is too small to be resolved here."]}, "run_times": {"this_property": ["r²SCAN+SOC single point with band energies (11 atoms, 60 k-points, with a search for the band edges over many further k-points): 38 s on 16 vCPUs (Intel Xeon)."]}}